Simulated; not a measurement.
{"formula": "Sc2Ir2Ga3Ge", "space_group": "Cm", "property": "Mössbauer parameters", "of": {"nucleus": "193Ir"}, "method": {"name": "r²SCAN", "program": "dft", "known_error": "These runs use's own PAW data, which differ from the ground state's."}, "notes": ["Spin–orbit coupling is left out, which can move the gradients at and beside Ir. In our tests it moved some heavy elements' by next to nothing, and Bi's in Bi₂Se₃ by over half."], "values": {"sites": {"Ir1": {"isomer_shift_mm_per_s": 0.5, "quadrupole_splitting_mm_per_s": 2.17, "Vzz_1e21_V_per_m2": 13.9, "asymmetry": 0.3, "Vzz_axis": "along c"}, "Ir2": {"isomer_shift_mm_per_s": 0.41, "quadrupole_splitting_mm_per_s": 2.5, "Vzz_1e21_V_per_m2": 16.2, "asymmetry": 0.16, "Vzz_axis": "at 35° to its shortest bond (to Ga)"}}, "mean_isomer_shift_mm_per_s": 0.46}, "structure": {"cell": {"a": 9.737, "b": 4.179, "c": 6.551, "beta": 90.42}, "sites": [["Sc", "2a", 0, 0, 0], ["Sc", "2a", 0.1665, 0, 0.5003], ["Ir", "2a", 0.2859, 0, 0.9987], ["Ir", "2a", 0.8794, 0, 0.5099], ["Ga", "2a", 0.4503, 0, 0.3003], ["Ga", "2a", 0.7105, 0, 0.8036], ["Ga", "2a", 0.7163, 0, 0.2051], ["Ge", "2a", 0.4491, 0, 0.7044]], "relaxed_in": "r²SCAN", "starting_structure": "a calculated one from the Open Quantum Materials Database"}, "ground_state": {"method": "r²SCAN", "program": "dft", "energy_above_hull_meV_per_atom": 44, "magnetic_order": "none"}, "notes_on_the_results": {"notes": ["The parameters are for atoms at rest. Velocities are for the γ ray of 73 keV. The splitting has the sign of eQVzz, for the ground level's tabulated quadrupole moment Q of +751 mb (Stone, IAEA, INDC(NDS)-0833, 2021). A site's number counts its element's sites in the structure's order.", "By Löwdin's projections in the DFT code, Ir1's d orbitals hold 8.14 electrons, and dxy + dx²−y² − (dxz + dyz)/2 − dz² is +0.06, with z along the axis of Vzz; Ir2's d orbitals hold 8.13 electrons, and dxy + dx²−y² − (dxz + dyz)/2 − dz² is +0.04, with z along the axis of Vzz. These counts move charge from anions to cations, so they compare only between sites with like neighbours, and to about 0.03 electron. A positive imbalance makes Vzz more positive, but uneven p orbitals, which aren't counted, often outweigh it.", "The isomer shift is against Ir metal, from the density at the nucleus by a straight line that is fitted to the measured shifts of 7 sites. So few sites make the known error itself unsure, and five of them are complex ions, which we calculated in salts of our own choice."]}, "run_times": {"this_property": ["r²SCAN single point with electric field gradients (8 atoms, 3,240 k-points): 2.0 min on 16 vCPUs (Intel Xeon).", "r²SCAN single point with electric field gradients on a coarser k-mesh as a check (8 atoms, 1,350 k-points): 2.9 min on 4 vCPUs (Intel Xeon).", "r²SCAN single point (8 atoms, 750 k-points): 24 s on 16 vCPUs (AMD EPYC).", "Together these used 50 vCPU-minutes."]}}